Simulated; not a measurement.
{"formula": "Zr3CoAu", "space_group": "C2/m", "property": "relaxed structure and formation energy", "method": {"name": "r²SCAN", "program": "our DFT code", "known_error": "On alloys and other crystals with few anions or none in our tests, it missed measured formation enthalpies by 0.05 eV per atom and volumes by 1.5% on average. Its competing phases and elements may have used any of our builds. Put on one zero, their energies agreed within 0.13 meV per atom in nine of ten, but about one magnetic run in fifty ended in another state."}, "notes": ["A learned potential took the relaxation's first steps, and DFT finished it. No distortion of lower symmetry was looked for, except any that an order of spins or orbitals brings, so the crystal may be unstable against one.", "The values with spin–orbit coupling rest on a further run, with no atom moved. All the others leave it out. In our tests on six compounds, our DFT code and VASP differed by 0.01 eV per atom on average in the coupling's effect on the formation energy.", "The hull is built from a list of measured and predicted phases of these elements, in the same method. Most of those were relaxed by a learned potential and then loosely by DFT, which in a few left the potential's cell as it was.", "In our tests the cohesive energies of 22 transition metals missed by 0.4 eV per atom on average, and a compound carries its elements' errors in proportion.", "The states at the Fermi level are averaged over about 0.1 eV.", "A label such as Zr1 counts that element's sites, in the structure's order.", "The formation energy is relative to ω-Zr (lower in r²SCAN than its usual form), ferromagnetic fcc Co (lower in r²SCAN than its usual form) and fcc Au.", "Our list of phases has no other structure of this formula, so none was compared.", "r²SCAN puts the magnetic metals Cr, Fe and Co too low in energy beside many of their compounds, so one that has been made can seem unstable, most of all where that element is among its competing phases. In our tests, the formation energies of CoSb, Co₂P, Zr₂Co, HfCo₂, FeGe, FeSi and Cr₃Si lay about 0.1 to 0.2 eV per atom above measured ones, but those of Pt's alloys with Cr or Fe (CrPt₃, FePt, FePt₃ and Fe₃Pt) lay about as far below."], "values": {"formation_energy_eV_per_atom": -0.266, "energy_above_hull_meV_per_atom": 132, "cohesive_energy_eV_per_atom": 5.31, "band_gap_eV": 0.0, "states_at_fermi_level_per_eV_per_atom": 0.97, "unenhanced_sommerfeld_coefficient_mJ_per_K2_per_mol_of_atoms": 2.29, "density_g_per_cm3": 8.88, "volume_Å3_per_atom": 19.81, "magnetic_order": "none", "formation_energy_with_spin_orbit_eV_per_atom": -0.283, "band_gap_with_spin_orbit_eV": 0.0, "states_at_fermi_level_with_spin_orbit_per_eV_per_atom": 0.97, "dimensions_of_bonding": 3, "is_polar": false, "nearest_neighbours_Å": {"Zr–Co": 2.47, "Au–Au": 2.7}, "neighbours": {"Zr1": "2 Co at 2.47 Å (96° apart), 2 Au at 2.85 Å and 9 Zr at 3.05 to 3.56 Å", "Zr2": "2 Co at 2.59 Å (57° apart), 4 Au (2 at 2.99 and 2 at 3.24 Å) and 8 Zr at 3.19 to 3.70 Å", "Zr3": "4 Co (2 at 2.62 and 2 at 3.16 Å, the nearest two 57° apart), 2 Au at 3.03 Å and 10 Zr at 3.05 to 3.70 Å", "Co": "8 Zr (6 at 2.47 to 2.62 and 2 at 3.16 Å) and 1 Co at 2.48 Å", "Au": "1 Au at 2.70 Å and 8 Zr at 2.85 to 3.24 Å"}, "shortest_distances_of_other_pairs_Å": {"Co–Au": 3.9}, "lowest_mixture_of_other_formulas": [{"formula": "Zr2Au", "space_group": "I4/mmm", "share_of_atoms": 0.6, "formation_energy_eV_per_atom": -0.452, "structure_is_from": "the Materials Project"}, {"formula": "ZrCo", "space_group": "Pm-3m", "share_of_atoms": 0.4, "formation_energy_eV_per_atom": -0.318, "structure_is_from": "the Materials Project"}], "energy_above_that_mixture_meV_per_atom": 132}, "structure": {"cell": {"a": 9.205, "b": 6.16, "c": 7.801, "beta": 116.38}, "sites": [["Zr", "4i", 0.0259, 0, 0.224], ["Zr", "4i", 0.2928, 0, 0.6993], ["Zr", "4i", 0.3094, 0, 0.1159], ["Co", "4g", 0, 0.2983, 0], ["Au", "4h", 0, 0.2807, 0.5]], "relaxed_in": "r²SCAN", "before_relaxation": {"source": "a calculated one from the Alexandria database", "space_group": "C2/m", "cell": {"a": 9.181, "b": 6.215, "c": 7.853, "beta": 116.27}, "sites": [["Zr", "4i", 0.0255, 0, 0.2248], ["Zr", "4i", 0.2934, 0, 0.6964], ["Zr", "4i", 0.3079, 0, 0.1163], ["Co", "4g", 0, 0.2989, 0], ["Au", "4h", 0, 0.2808, 0.5]]}}, "notes_on_the_results": {"notes": ["No lower state came from starting with parallel or opposed spins."]}, "run_times": {"relaxation_and_ground_state": ["The learned potential PET-OMat, first guess at the structure, which DFT may not use (10 atoms): 10 s on 4 vCPUs (AMD EPYC).", "Our DFT code, r²SCAN single point, 4 runs (10 atoms): from 14 s (245 k-points, light settings) to 28 s (48 k-points, spin-polarised) on 4 vCPUs (Intel Xeon), summing to 74 s.", "Our DFT code, r²SCAN single point, 10 runs: from 8 s (10 atoms, 324 k-points, light settings) to 58 s (20 atoms, 150 k-points, spin-polarised, light settings) on 16 vCPUs (AMD EPYC), summing to 4.5 min.", "Our DFT code, r²SCAN relaxation (10 atoms, 192 k-points, 6 steps): 16 s on 16 vCPUs (AMD EPYC).", "Our DFT code, r²SCAN single point with band energies (10 atoms, 245 k-points, bands at 320 k-points): 18 s on 16 vCPUs (AMD EPYC).", "Our DFT code, r²SCAN single point with density of states (10 atoms, 100 k-points, 800-point k-mesh for the density of states): 10 s on 16 vCPUs (AMD EPYC).", "Our DFT code, r²SCAN+SOC single point with density of states (10 atoms, 100 k-points, 800-point k-mesh for the density of states): 1.9 min on 16 vCPUs (Intel Xeon).", "Together these used 2.0 vCPU-hours."]}}